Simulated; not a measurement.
{"formula": "Hf2TiNi3PdAs4", "space_group": "Pm", "property": "band gap", "method": {"name": "HSE06, without phonons or spin–orbit coupling, but for the values that name the coupling", "program": "dft", "known_error": "In our tests HSE06 closed several narrow gaps, of up to 0.3 eV, and an optical one of 0.75 eV. A zero can also be false where the real crystal has a lower symmetry."}, "values": {"band_gap_eV": 0.0, "band_gap_with_spin_orbit_eV": 0.0}, "structure": {"cell": {"a": 6.382, "b": 3.77, "c": 7.282, "beta": 90.38}, "sites": [["Hf", "1a", 0, 0, 0], ["Hf", "1b", 0.0702, 0.5, 0.3841], ["Ti", "1a", 0.5133, 0, 0.8791], ["Ni", "1a", 0.9097, 0, 0.6325], ["Ni", "1b", 0.1541, 0.5, 0.7496], ["Ni", "1b", 0.6964, 0.5, 0.1276], ["Pd", "1a", 0.3932, 0, 0.2657], ["As", "1a", 0.297, 0, 0.5939], ["As", "1a", 0.7785, 0, 0.3221], ["As", "1b", 0.3027, 0.5, 0.0504], ["As", "1b", 0.7746, 0.5, 0.7944]], "relaxed_in": "r²SCAN", "starting_structure": "a calculated one from the Open Quantum Materials Database"}, "ground_state": {"method": "r²SCAN", "program": "dft", "energy_above_hull_meV_per_atom": 9, "band_gap_eV": 0.0, "band_gap_with_spin_orbit_eV": 0.0, "magnetic_order": "none"}, "notes_on_the_results": {"notes": ["The valence and conduction bands overlap, by at least 0.26 eV.", "When HSE06 is made self-consistent with spin–orbit coupling, any gap is still under 0.05 eV."]}, "run_times": {"this_property": ["HSE06 single point with band energies (11 atoms, 105 k-points, bands at 14 k-points): 9.1 min on 16 vCPUs (AMD EPYC).", "HSE06+SOC single point with band energies (11 atoms, 105 k-points, bands at 4 k-points): 26 min on 32 vCPUs (AMD EPYC).", "Together these used 16 vCPU-hours."]}}